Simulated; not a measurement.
{"formula": "Ti3VIn2N2", "space_group": "P3m1", "property": "relaxed structure and formation energy", "method": {"name": "r²SCAN", "program": "dft", "known_error": "On magnetic metals in our tests, it missed measured formation enthalpies by 0.08 eV per atom and volumes by 2% on average. Its competing phases and elements may have used any of our builds. Put on one zero, their energies agreed within 0.13 meV per atom in nine of ten, but about one magnetic run in fifty ended in another state."}, "notes": ["A learned potential took the relaxation's first steps, and DFT finished it. No distortion of lower symmetry was looked for, except any that an order of spins or orbitals brings, so the crystal may be unstable against one.", "The hull is built from a list of measured and predicted phases of these elements, in the same method. Most of those were relaxed by a learned potential and then loosely by DFT, which in a few left the potential's cell as it was.", "In our tests the cohesive energies of 22 transition metals missed by 0.4 eV per atom on average, and a compound carries its elements' errors in proportion.", "The states at the Fermi level are averaged over about 0.1 eV.", "A label such as Ti1 counts that element's sites, in the structure's order.", "Our list of phases has no other structure of this formula, so none was compared.", "r²SCAN can give a metal moments that are too large, or that the real one lacks, and can choose the wrong order."], "caution": "Some of these results are doubtful; see the notes after them.", "values": {"formation_energy_eV_per_atom": -1.087, "energy_above_hull_meV_per_atom": 38, "cohesive_energy_eV_per_atom": 5.22, "band_gap_eV": 0.0, "states_at_fermi_level_per_eV_per_atom": 0.46, "unenhanced_sommerfeld_coefficient_mJ_per_K2_per_mol_of_atoms": 1.08, "density_g_per_cm3": 6.69, "volume_Å3_per_atom": 14.03, "magnetic_order": "antiferromagnetic", "kind_of_order_is_decided_in_this_method": true, "net_moment_μB_per_formula_unit": 0.0, "dimensions_of_bonding": 3, "is_polar": true, "nearest_neighbours_Å": {"V–N": 2.06, "Ti–N": 2.07, "V–In": 2.91, "Ti–In": 2.97}, "neighbours": {"Ti1": "3 N at 2.07 Å, 3 V at 2.78 Å, 3 In at 2.98 Å and 6 Ti at 3.05 Å", "Ti2 and Ti3": "3 N at 2.09 to 2.10 Å, 9 Ti at 2.87 to 3.05 Å and 3 In at 2.97 Å", "V": "3 N at 2.06 Å, 3 Ti at 2.78 Å, 3 In at 2.91 Å and 6 V at 3.05 Å", "In1": "3 V at 2.91 Å, 3 Ti at 2.97 Å and 6 In at 3.05 Å [anticuboctahedron]", "In2": "6 Ti (3 at 2.97 and 3 at 2.98 Å) and 6 In at 3.05 Å [anticuboctahedron]", "N1": "6 Ti (3 at 2.09 and 3 at 2.10 Å) [NTi₆ octahedron, angles 86 to 94°]", "N2": "3 V at 2.06 Å and 3 Ti at 2.07 Å [NV₃Ti₃ octahedron, angles 85 to 96°]"}, "lowest_mixture_of_other_formulas": [{"formula": "Ti2InN", "space_group": "P6_3/mmc", "share_of_atoms": 0.4, "formation_energy_eV_per_atom": -1.21, "structure_is_from": "the Materials Project"}, {"formula": "TiVN", "space_group": "P4/nmm", "share_of_atoms": 0.225, "formation_energy_eV_per_atom": -1.349, "structure_is_from": "our own calculations"}, {"formula": "InTi4N3", "space_group": "P6_3/mmc", "share_of_atoms": 0.2, "formation_energy_eV_per_atom": -1.591, "structure_is_by_analogy": true}, {"formula": "V2In5", "space_group": "P4/mbm", "share_of_atoms": 0.175, "formation_energy_eV_per_atom": -0.106, "structure_is_by_analogy": true}], "energy_above_that_mixture_meV_per_atom": 38}, "structure": {"cell": {"a": 3.052, "c": 13.914}, "sites": [["Ti", "1a", 0, 0, 0], ["Ti", "1a", 0, 0, 0.3444], ["Ti", "1b", "1/3", "2/3", 0.5071], ["V", "1b", "1/3", "2/3", 0.8455], ["In", "1a", 0, 0, 0.6792], ["In", "1b", "1/3", "2/3", 0.1725], ["N", "1c", "2/3", "1/3", 0.4255], ["N", "1c", "2/3", "1/3", 0.922]], "relaxed_in": "r²SCAN", "before_relaxation": {"source": "a calculated one from the Open Quantum Materials Database", "space_group": "P3m1", "cell": {"a": 3.077, "c": 13.794}, "sites": [["Ti", "1a", 0, 0, 0], ["Ti", "1a", 0, 0, 0.3473], ["Ti", "1b", "1/3", "2/3", 0.5095], ["V", "1b", "1/3", "2/3", 0.8499], ["In", "1a", 0, 0, 0.6829], ["In", "1b", "1/3", "2/3", 0.1744], ["N", "1c", "2/3", "1/3", 0.4281], ["N", "1c", "2/3", "1/3", 0.9221]]}}, "notes_on_the_results": {"notes": ["Through its 3 N, Ti1 shares edges with 3 V, and corners with 6 Ti (Ti–N–Ti 95°) and 3 V. Through their 3 N, Ti2 and Ti3 each share edges with 3 Ti, and corners with 9 Ti (Ti–N–Ti 93 to 180°). Through its 3 N, V shares edges with 3 Ti, and corners with 3 Ti and 6 V (V–N–V 96°). That count leaves out In.", "The formation energy is relative to ω-Ti (lower in r²SCAN than its usual form), bcc V, tetragonal In and N₂ molecules.", "A non-collinear magnetic order, of which none was calculated, is likely to be lower.", "Against the structure on which the magnetic orders were first compared, the lowest one's relaxation strains the crystal by up to 1.1%."]}, "run_times": {"relaxation_and_ground_state": ["The learned potential PET-OMat, first guess at the structure, which DFT may not use (8 atoms): 11 s on 4 vCPUs (AMD EPYC).", "r²SCAN single point, 5 runs: from 8 s (8 atoms, 288 k-points, light settings) to 41 s (8 atoms, 128 k-points, spin-polarised) on 4 vCPUs (AMD EPYC), summing to 1.9 min.", "r²SCAN single point, 10 runs (spin-polarised): from 15 s (16 atoms, 144 k-points, light settings) to 2.9 min (32 atoms, 192 k-points) on 16 vCPUs (AMD EPYC), summing to 9.5 min.", "r²SCAN relaxation, 4 runs (spin-polarised): from 16 s (8 atoms, 432 k-points, 5 steps) to 3.8 min (32 atoms, 108 k-points, 6 steps) on 16 vCPUs (AMD EPYC), summing to 5.7 min.", "r²SCAN single point with band energies (16 atoms, 384 k-points, bands at 288 k-points, spin-polarised): 80 s on 16 vCPUs (AMD EPYC).", "Together these used 4.5 vCPU-hours."]}}